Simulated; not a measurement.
{"film": "amorphous In–Ga–Zn oxide (In:Ga:Zn = 1:3:2)", "defect": "one added H", "method": "Plane-wave PAW DFT in VASP 6.6.1, with the potentials In_d, Ga_d_GW, Zn, O and H, at 450 eV, in a periodic amorphous cell of about 72 metal atoms, made self-consistent at the one k-point (¼, ¼, ¼). Each run begins with a rough one in PBEsol, which in a charged cell gives a BRMIX warning, as it starts from neutral atoms. Every run is a single point at a structure that r²SCAN relaxed in our DFT code, in a cell that a learned potential had quenched. A defect's structure is a minimum from a search about one site. It needn't be the lowest there, nor its charge the stable one. The cell has one defect for about 100 O, and a uniform background cancels any charge. Its O are matched to the perfect film's by the least movement, which also names any vacant site, and a distance from the defect is from the nearest of that site and its H. r²SCAN and LAK are meta-GGAs, and HSE06 is a screened hybrid. A quadrupole coupling, as NMR sees it, is C_Q = eQV_zz/h, where V_zz is the largest principal value in size of the electric field gradient at the nucleus, with the atoms at rest and no spin. η is that tensor's asymmetry, from 0 to 1, and near 1 the sign of C_Q means little. Q is 2.85783 for ²H, −25.58 for ¹⁷O, 772 for ¹¹⁵In, 107 for ⁷¹Ga and 122 for ⁶⁷Zn, in mb (Pyykkö, Mol. Phys. 116, 1328, 2018), the last good to 8%. The cores are frozen, so their polarisation is left out. The atoms described are any H, any hydroxyl's O, the nearest metal to any H on metal and, where electrons are trapped, the nearby metal or pair of metals whose spheres gain most s electrons in r²SCAN. Beside an H, those must also match the metals that hold the electrons in our DFT code. If that leaves no O or no metal, the most changed one is added, which is that within 4 Å whose 1s level the defect moves most, up or down. In, Ga and Zn count as bonded to O within 2.65, 2.35 and 2.5 Å, and to H within 2.45, 2.2 and 2.25, and H to O within 1.3.", "film's_making": "The film is modelled by 8 cubic, periodic and stoichiometric cells of 168 atoms, with no surface and no hydrogen of their own. A learned potential cooled each from a melt, at 10 K/ps from 1,900 to 700 K, at no pressure. r²SCAN relaxed the cells to zero pressure, though a cube keeps a shear stress of about 1 GPa, and aged them: it put a vacancy (neutral, and +2) or a proton at each O, or a hydride beside each metal atom, relaxed, undid that and relaxed again, and kept any form that was over 0.04 eV lower with no O–O or metal–metal bond. A wider search can still find lower ones. A sputtered or ALD film isn't made so, and its structure may differ.", "known_errors": "Against PySCF's r²SCAN with all electrons in 11 small molecules, the gradients at In, Ga and Zn were on average 10 to 12% too small with the usual potentials, and 2 to 4% with semicore ones, which free the next s and p shells. With either they were about 4% too small at O, and 3% too large at H. In four cells of amorphous InGaZnO₄, semicore potentials raised In's by 10%, Ga's by 9% and Zn's by 4%. No value here is corrected for that. In five defects' cells with the usual potentials, a cutoff of 600 eV or four k-points moved an element's in r²SCAN by under 1% on average. No larger cell was tried, and no second code has repeated a film.", "lab_check": "Against seven measured couplings of Zn, Ga and O in crystalline oxides and hydroxides, r²SCAN's median miss was 20%, which misses our bar of 15%, LAK's 20% and HSE06's 18%. r²SCAN's were 20 to 26% too small at three Ga, 43% at the one Zn, and up to 17% too large at three O. With semicore potentials, which we tried afterwards, its median miss was 18%. We found none at In or H, or in a film.", "series": "Quadrupole couplings: added H atoms in amorphous In–Ga–Zn oxide (In:Ga:Zn = 1:3:2)", "cell": {"name": "cell 2, site 112", "atoms_with_no_defect": "In12 Ga36 Zn24 O96", "side_Å": 12.81, "film's_density_g/cm³": 5.48}, "charge": "+1", "hydrogen_is": "a hydroxyl", "atoms_within_4_Å_of_the_defect_or_described_below,_by_their_numbers_in_this_cell,_xyz_in_Å": "H 168: 0.00 0.00 0.00; O 105: 0.06 0.76 0.60; O 136: 1.09 -0.57 -1.81; Ga 45: -0.05 2.30 -0.44; O 142: 0.45 -2.23 0.62; O 109: -1.78 -1.23 -1.43; Zn 68: 2.36 0.73 -1.01; In 8: -0.85 0.46 2.51; O 144: 2.74 0.09 0.74; Ga 22: 2.13 -1.62 1.11; In 11: 0.16 -2.44 -1.59; O 147: -1.65 2.18 -1.27; O 104: 1.36 2.24 -1.62; O 160: -2.63 0.02 1.66; Zn 61: -2.63 0.61 -1.62; In 1: -3.04 -1.58 0.32; Ga 42: -0.60 -2.98 1.96; Ga 20: 0.70 -0.20 -3.57; O 98: -0.85 -1.61 3.20; Zn 70: 2.53 0.87 2.56; O 139: 0.94 0.47 3.70; O 112: 0.39 3.80 0.58; O 95: -0.68 2.44 3.09", "about_this_form": ["A wider search in r²SCAN has since found a lower form at this site and charge."], "nuclei": [{"nucleus": "²H of atom 168", "is": "a hydroxyl's H", "neighbours_(and_how_many_O_each_metal_has)": "nearest O at 0.973 and 2.19 Å; its O has Ga at 1.86 Å (4 O), In at 2.13 Å (5 O)", "C_Q_MHz": {"r²SCAN": 0.272, "LAK": 0.272, "HSE06": 0.273}, "η": {"r²SCAN": 0.07, "LAK": 0.07, "HSE06": 0.07}}, {"nucleus": "¹⁷O of atom 105", "is": "a hydroxyl's O", "neighbours_(and_how_many_O_each_metal_has)": "Ga at 1.86 Å (4 O), In at 2.13 Å (5 O); H at 0.973 Å", "from_the_defect_Å": 0.97, "in_the_perfect_film": "Ga at 1.85 Å (4 O), Zn at 2.10 Å (4 O), In at 2.11 Å (5 O)", "moved_from_there_Å": 0.87, "in_the_perfect_film_in_r²SCAN": {"C_Q_MHz": 4.9, "η": 0.62}, "C_Q_MHz": {"r²SCAN": 7.21, "LAK": 7.11, "HSE06": 7.34}, "η": {"r²SCAN": 0.77, "LAK": 0.87, "HSE06": 0.73}}, {"nucleus": "⁷¹Ga of atom 45", "is": "the most changed metal within 4 Å", "neighbours": "O at 1.80, 1.84, 1.86 and 1.87 Å; nearest metal Zn at 2.92 Å", "from_the_defect_Å": 2.35, "in_the_perfect_film": "O at 1.83, 1.85, 1.85 and 1.88 Å; nearest metal Zn at 2.80 Å", "moved_from_there_Å": 0.35, "in_the_perfect_film_in_r²SCAN": {"C_Q_MHz": -13.0, "η": 0.72}, "C_Q_MHz": {"r²SCAN": -17.0, "LAK": -17.0, "HSE06": -17.7}, "η": {"r²SCAN": 0.32, "LAK": 0.33, "HSE06": 0.31}}], "other_atoms_within_4_Å": {"columns": "the atom (and its neighbours), its distance from the defect in Å, C_Q in MHz in the perfect film in r²SCAN, the same here in r²SCAN, LAK and HSE06, and η here in r²SCAN", "rows": ["O 136 (InGaZn) 2.19 5.32 4.91 4.57 5.11 0.09", "O 142 (InGa2) 2.35 5.37 4.96 4.61 5.19 0.08", "O 109 (In3Zn) 2.60 -2.17 -1.90 -1.77 -1.99 0.94", "Zn 68 (4 O) 2.66 -27.8 -20.3 -20.4 -21.1 0.16", "In 8 (5 O) 2.68 -226 296 295 315 0.88", "O 144 (GaZn2, was InGaZn) 2.84 -2.56 4.36 4.18 4.44 0.28", "Ga 22 (4 O) 2.89 19.5 12.1 12.2 12.7 0.34", "In 11 (6 O, was 5 O) 2.92 239 263 261 277 0.45", "O 147 (GaZn2) 3.02 5.06 -4.40 -4.15 -4.57 0.98", "O 104 (Ga2Zn) 3.08 5.27 5.27 4.92 5.48 0.57", "O 160 (In2Ga) 3.11 5.86 5.76 5.35 6.00 0.22", "Zn 61 (4 O) 3.15 -19.7 -20.0 -20.3 -21.0 0.03", "In 1 (6 O) 3.44 117 124 123 131 0.32", "Ga 42 (4 O) 3.62 13.2 14.4 14.3 15.0 0.91", "Ga 20 (4 O) 3.64 -12.2 -13.5 -13.5 -14.2 0.29", "O 98 (InGa2Zn) 3.68 -3.23 -3.26 -3.11 -3.35 0.77", "Zn 70 (4 O) 3.70 -20.3 21.9 22.4 22.3 0.91", "O 139 (InGaZn2) 3.84 -1.38 0.87 0.87 0.84 0.50", "O 112 (Ga3) 3.86 6.07 6.54 6.21 6.70 0.19", "O 95 (InGaZn) 3.99 5.21 4.95 4.57 5.17 0.55"]}, "run_times": ["r²SCAN ground state, with core levels and field gradients, in VASP, 2 runs (168 to 169 atoms): 435 to 660 s each on 16 vCPUs (AMD EPYC).", "LAK ground state, with core levels and field gradients, in VASP (169 atoms): 916 s on 16 vCPUs (AMD EPYC).", "HSE06 ground state, with core levels and field gradients, in VASP (169 atoms): 2,631 s on 16 vCPUs (AMD EPYC)."]}